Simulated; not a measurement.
{"formula": "La4AcN5", "space_group": "Immm", "property": "electric field gradients and quadrupole couplings", "method": {"name": "r²SCAN", "program": "dft", "known_error": "In our tests on 74 crystals, 83 quadrupole couplings of various elements lay typically 10% from the measured ones, and within 25% four times in five, though small ones can be far off."}, "notes": ["The gradients are for atoms at rest. Vzz is the tensor's principal value of largest size. A coupling is the size of eQVzz/h, for the isotope's tabulated quadrupole moment Q (Stone, IAEA, INDC(NDS)-0833, 2021). A site's number counts its element's sites in the structure's order.", "We haven't compared a gradient at Ac with measurement, so the known error doesn't cover it.", "The values leave out spin–orbit coupling."], "caution": "Some of these results are doubtful; see the notes after them.", "values": {"sites": {"La1": {"Vzz_1e21_V_per_m2": -2.07, "asymmetry": 0.76, "isotope": "139La", "quadrupole_coupling_size_MHz": 10.3, "highest_NQR_line_MHz": 2.07}, "La2": {"Vzz_1e21_V_per_m2": 1.9, "asymmetry": 0.86, "isotope": "139La", "quadrupole_coupling_size_MHz": 9.48, "highest_NQR_line_MHz": 1.87}, "Ac": {"Vzz_1e21_V_per_m2": 16.8, "asymmetry": 0.68}, "N1": {"Vzz_1e21_V_per_m2": -1.21, "asymmetry": 0.56, "Vzz_axis": "along b (towards a neighbouring Ac)", "isotope": "14N", "quadrupole_coupling_size_MHz": 0.598, "highest_NQR_line_MHz": 0.532}, "N2": {"Vzz_1e21_V_per_m2": -0.4, "asymmetry": 0.91, "Vzz_axis": "along a", "isotope": "14N", "quadrupole_coupling_size_MHz": 0.197, "highest_NQR_line_MHz": 0.193}, "N3": {"Vzz_1e21_V_per_m2": 0.3, "asymmetry": 0.05, "Vzz_axis": "along b (towards a neighbouring La)", "isotope": "14N", "quadrupole_coupling_size_MHz": 0.149, "highest_NQR_line_MHz": 0.114}}}, "structure": {"cell": {"a": 3.781, "b": 5.353, "c": 18.934}, "sites": [["La", "4i", 0, 0, 0.2005], ["La", "4i", 0, 0, 0.3977], ["Ac", "2a", 0, 0, 0], ["N", "2d", 0.5, 0, 0.5], ["N", "4j", 0.5, 0, 0.1057], ["N", "4j", 0.5, 0, 0.3025]], "relaxed_in": "r²SCAN", "starting_structure": "a calculated one from the Alexandria database"}, "ground_state": {"method": "r²SCAN", "program": "dft", "energy_above_hull_meV_per_atom": 18, "magnetic_order": "none"}, "notes_on_the_results": {"notes": ["By Löwdin's projections, N1's p orbital along the axis of Vzz holds 1.41 electrons, and the two across it 1.36 each on average; N2's p orbital along the axis of Vzz holds 1.39 electrons, and the two across it 1.37 each on average; N3's p orbital along the axis of Vzz holds 1.38 electrons, and the two across it 1.39 each on average. These counts move charge from anions to cations, so they compare only between sites with like neighbours, and to about 0.03 electron. In our tests an imbalance of under 0.2 electron followed the gradient poorly.", "Where the asymmetry is near 1, Vzz's sign and axis say little.", "The remaining notes are on the crystal's structure and ground state.", "In r²SCAN, a gap as narrow as this crystal's is often half the real one, or less.", "Spin–orbit coupling takes the ground state's density of states at the Fermi level from 0.00 to 0.03 per eV per atom."]}, "run_times": {"this_property": ["r²SCAN single point with electric field gradients, 2 runs (10 atoms): 24 s (960 k-points) and 70 s (2,160 k-points) on 16 vCPUs (Intel Xeon).", "r²SCAN single point (10 atoms, 480 k-points): 85 s on 4 vCPUs (Intel Xeon).", "Together these used 31 vCPU-minutes."]}}